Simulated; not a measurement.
{"formula": "Na2TeO4", "space_group": "Pbcn", "property": "lattice thermal conductivity", "of": {"temperature_K": 600}, "method": {"name": "the phonons' Boltzmann equation with three-phonon, four-phonon and isotope scattering, and wave-like tunnelling between branches, on forces from r²SCAN", "program": "The DFT code, phono3py 4.13 and FourPhonon 1.3, with our own scripts for the force constants", "known_error": "In our tests near 300 K, some in PBEsol, crystals that were too anharmonic for this method or had imaginary modes came out at 0.3 to 4 times the measured value."}, "notes": ["An element's sites are numbered in the order in which the structure lists them.", "Wavevectors q are in the reciprocal axes of the conventional cell.", "The values leave out spin–orbit coupling.", "The remaining notes are on the crystal's structure and ground state.", "The gap in r²SCAN is typically 20 to 30% too narrow, by our tests."], "caution": "Some of these results are doubtful; see the notes after them.", "values": {"conductivity_W_per_m_K": null}, "structure": {"cell": {"a": 5.736, "b": 12.151, "c": 5.214}, "sites": [["Na", "4c", 0, 0.1415, 0.25], ["Na", "4c", 0, 0.7247, 0.25], ["Te", "4c", 0, 0.4282, 0.25], ["O", "8d", 0.1791, 0.4494, 0.5716], ["O", "8d", 0.2024, 0.3256, 0.1119]], "relaxed_in": "r²SCAN", "starting_structure": "a measured one from the Crystallography Open Database"}, "ground_state": {"method": "r²SCAN", "program": "dft", "energy_above_hull_meV_per_atom": 0, "magnetic_order": "none"}, "notes_on_the_results": {"notes": ["The conductivity isn't settled, since at 600 K the calculated widths of its phonons are on average 11.2% of their frequencies, and we trust this perturbation theory only up to 8%. Without four-phonon scattering, whose calculated rates are unsure once they are so high, the mean width would be 5.4%. The fitted force constants give no imaginary phonon.", "The solution itself came to 0.97 W/(m K), as a mean over directions. That and the figures below may be far off, and count as no values. In our tests, crystals that were too anharmonic mostly came out at 0.4 to 0.9 times their measured conductivities, but CuI at 4 times. The force constants were fitted to the forces in 50 randomly displaced supercells, with Born charges found by perturbation theory with r²SCAN.", "By direction, the solution came to 0.78 W/(m K) along a, 0.74 along b and 1.38 along c.", "The heat capacity is 2.96 MJ/(m³ K). In displacements as large as classical thermal motion's, the cubic forces are 22% of the harmonic ones. The strongest bonds set that figure, which says little of a loosely held atom. Over all the modes, most of which carry little heat, the phonons' widths are on average 11.2% of their frequencies, and would be 5.4% without four-phonon scattering. Four-phonon collisions make 28% of the scattering of those that carry the heat.", "Half of the heat is carried by phonons below 92 cm⁻¹, and nine tenths below 513, in a spectrum that reaches 792 and whose widest gap runs from 655 to 735. Half is carried by free paths of over 0.95 nm, in modes that hold 2.9% of the heat capacity. Half is carried by phonons that are faster than 2.2 km/s, and half by those that live longer than 0.43 ps. These medians follow whichever modes still carry the heat, so more scattering can raise them.", "By frequency, in steps of 100 cm⁻¹ from zero, the shares of the heat are 53, 7, 14, 8, 7 and 6%, with 5% above 600. By branch, counted from the lowest at each wavevector, the first 6 carry 13, 17, 10, 4, 3 and 1%, and the other 78 together 51%.", "These are the 8 modes with the largest shares of the heat on this mesh of 189 wavevectors, each with its number of equivalent wavevectors, its frequency, speed and lifetime, and their joint share: branch 2 at q = (1/7, 0, 0), ×2, 23 cm⁻¹, 2.7 km/s, 9.9 ps, 3.6%; branch 2 at q = (1/7, 1/3, 1/9), ×8, 47 cm⁻¹, 3.0 km/s, 2.4 ps, 3.1%; branch 3 at q = (1/7, 0, 0), ×2, 39 cm⁻¹, 4.2 km/s, 2.9 ps, 2.6%; branch 2 at q = (0, 1/3, 1/9), ×4, 36 cm⁻¹, 2.8 km/s, 3.7 ps, 2.5%; branch 3 at q = (0, 0, 1/9), ×2, 47 cm⁻¹, 6.4 km/s, 1.3 ps, 2.0%; branch 1 at q = (1/7, 1/3, 0), ×4, 33 cm⁻¹, 2.5 km/s, 2.9 ps, 1.6%; branch 5 at q = (1/7, 1/3, 0), ×4, 58 cm⁻¹, 4.0 km/s, 1.0 ps, 1.5%; branch 1 at q = (1/7, 0, 1/9), ×4, 32 cm⁻¹, 2.9 km/s, 1.9 ps, 1.3%. The modes nearest Γ also stand for the longer waves that the mesh misses, so their shares, and those of the lowest frequencies, depend on the mesh. The four-phonon rates are sampled at random, so the lifetime and share of a mode that is scattered mostly that way can be far off.", "It would be 31% higher without four-phonon scattering, 1% higher with one isotope of each element, and the same by relaxation times, which treat every collision as resisting the flow. Tunnelling between modes gives 52% of it, or 0.51 W/(m K), which is left out of the shares of the heat above. Our own correction for the longest sound waves, which phono3py's mesh samples poorly, gives 5% of the conductivity. In grains of 100 nm, whose walls scatter every phonon, it is 0.95 W/(m K), or 98% as much. That includes 0.51 W/(m K) of tunnelling, which was calculated again with the walls' scattering added to the modes' widths. Of the heat in those grains, tunnelling aside, half is carried below 95 cm⁻¹ and nine tenths below 515, and the lowest three branches carry 39%. With tunnelling, the conductivity within such a grain is 0.76 W/(m K) along a, 0.73 along b and 1.37 along c. Tunnelling isn't calculated again for the mean values without four-phonon scattering and with one isotope of each element, but is held at 0.51 W/(m K).", "By the fitted force constants, the lowest optical mode at Γ is 42 cm⁻¹, with 51% of its kinetic energy on O (39% on O2 and 11% on O1), 26% on Te and 23% on Na (13% on Na2 and 11% on Na1); and the lowest mode of the waves that double the cell, at q = (0, 1/2, 0), is 32 cm⁻¹, moving the atoms mostly along a, with 48% of its kinetic energy on Te, 27% on O (16% on O2 and 11% on O1) and 25% on Na (13% on Na1 and 12% on Na2). Under 40 cm⁻¹ the fit can be off by tens of cm⁻¹, and can hide a weak instability. A mode can be low because its atoms are heavy, so these shares needn't show which atom is held most loosely.", "At 600 K its phonons are strongly damped. Heat then also shifts their frequencies, which is left out, and can change the value by a third or more.", "A separate calculation of its harmonic spectrum, by frozen waves, found no imaginary mode at its own wavevectors."]}, "run_times": {"this_property": ["Drawing of randomly displaced supercells: 3 s on 4 vCPUs (AMD EPYC).", "r²SCAN single point, 48 runs: from 7 s (84 atoms, 3 k-points) to 36 s (140 atoms, 6 k-points) on 16 vCPUs (AMD EPYC), summing to 11 min.", "r²SCAN single point, 6 runs (84 atoms, 2 k-points): 13 to 18 s each on 4 vCPUs (AMD EPYC), summing to 97 s.", "r²SCAN DFPT permittivity and Born charges with their ground state (28 atoms, 48 k-points, further k-points of its own for the field's response): 4 s on one H100 GPU.", "phono3py and FourPhonon, phonon Boltzmann transport with three-phonon scattering and randomly sampled four-phonon processes, after a fit of force constants to given forces (28 atoms, 189 three-phonon q-points): 9.1 min on 16 vCPUs (AMD EPYC).", "Together these used 5.5 vCPU-hours and 4 s of an H100."]}}